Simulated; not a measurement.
{"material": "amorphous Si₈₉B₁₁ oxynitride with 10% N", "nominal_atomic_percent": {"B": 3.86, "N": 6.49, "O": 58.45, "Si": 31.2}, "how_its_cells_were_made": "The learned potential PET-MAD-S 1.6 cooled 6 melts of about 98 atoms (starting temperature 4200 to 4500 K) at 120 K/ps, with its pressure corrected to DFT's, to 45% of their starting temperature, and then to 300 K in a few ps. VASP, in r²SCAN+rVV10 without spin, then relaxed each glass's atoms and volume at 0 K. Springs kept the hot anions from pairing. So fast a quench leaves more disorder than a real glass has, and the composition may really crystallise or unmix.", "cell": "Number 5 of 6. One cell's values scatter about the glass's.", "atoms_in_the_cell": {"B": 4, "N": 6, "O": 57, "Si": 30}, "structure": {"method": "A learned potential's quench, last relaxed in r²SCAN+rVV10 by our DFT code.", "cubic_cell_side_angstrom": 11.239, "positions_angstrom": {"B": [[1.52, 0.97, 6.37], [9.58, 4.82, 4.14], [6.16, 0.99, 2.76], [6.2, 6.68, 8.08]], "N": [[3.06, 10.83, 1.0], [9.66, 10.64, 9.73], [10.37, 2.12, 8.52], [10.74, 5.53, 4.65], [5.36, 4.3, 10.65], [3.57, 6.24, 3.08]], "O": [[6.51, 2.59, 0.7], [9.68, 1.07, 2.0], [1.1, 10.98, 5.84], [0.71, 2.01, 6.19], [6.96, 10.73, 9.58], [8.01, 7.83, 4.61], [9.04, 9.85, 3.05], [5.36, 4.58, 2.13], [5.67, 8.77, 4.82], [9.44, 2.67, 5.98], [1.23, 7.44, 3.89], [0.7, 11.08, 2.2], [8.15, 3.95, 10.36], [7.39, 0.57, 3.11], [0.76, 6.66, 7.02], [10.87, 8.84, 6.38], [9.6, 4.32, 2.85], [3.98, 10.25, 6.14], [0.7, 1.09, 0.2], [10.04, 7.48, 2.89], [9.81, 5.47, 9.27], [9.76, 11.16, 6.97], [10.47, 4.15, 0.33], [0.82, 9.74, 10.9], [2.65, 1.04, 7.12], [5.4, 0.29, 1.85], [6.32, 6.82, 11.23], [0.44, 10.62, 8.33], [2.1, 5.41, 5.28], [0.06, 4.26, 6.97], [0.53, 5.54, 2.15], [8.4, 4.71, 4.79], [9.4, 6.88, 7.17], [8.85, 6.2, 0.36], [6.63, 2.11, 9.3], [4.73, 8.45, 1.68], [6.23, 7.03, 6.73], [4.6, 1.53, 5.59], [7.66, 7.9, 1.96], [4.63, 4.06, 4.61], [2.39, 8.27, 1.64], [0.41, 2.77, 2.22], [3.32, 7.82, 5.34], [5.14, 0.45, 7.94], [3.94, 2.39, 1.08], [8.2, 8.59, 10.67], [6.02, 6.19, 4.22], [4.77, 0.66, 10.51], [6.77, 2.9, 5.73], [5.08, 6.51, 8.89], [3.55, 9.86, 3.59], [10.96, 8.21, 8.97], [5.67, 2.11, 3.35], [8.15, 4.46, 7.37], [8.03, 10.81, 0.74], [7.38, 6.45, 8.74], [3.83, 6.36, 0.19]], "Si": [[9.35, 4.94, 10.73], [4.91, 5.25, 3.53], [2.57, 6.72, 4.42], [10.81, 7.62, 7.44], [4.12, 0.5, 6.71], [5.15, 6.0, 10.48], [8.71, 5.77, 8.11], [10.73, 2.74, 7.01], [8.18, 10.2, 10.5], [0.6, 5.4, 5.98], [5.44, 2.67, 4.85], [8.17, 3.65, 5.98], [4.27, 0.8, 0.79], [3.48, 9.49, 2.01], [8.66, 8.27, 3.18], [8.57, 11.16, 2.22], [0.01, 1.28, 1.71], [10.91, 4.18, 1.88], [5.15, 3.5, 0.96], [0.02, 6.54, 3.35], [3.64, 7.18, 1.59], [5.88, 0.67, 9.34], [10.06, 0.55, 8.49], [6.51, 7.43, 5.15], [6.73, 3.25, 10.44], [11.15, 10.36, 6.7], [11.1, 9.69, 9.61], [7.75, 7.38, 0.43], [1.38, 10.9, 0.69], [4.11, 9.18, 4.96]]}}, "density": {"method": "The volume that VASP's r²SCAN+rVV10 gave after the learned potential's quench.", "known_error": "It was 4% from the measured density (root mean square) in 45 oxide glasses and dense films.", "g_per_cm3": 2.2}, "thermal_conductivity": {"method": "Calculated by the harmonic theory of Allen and Feldman, in r²SCAN+rVV10 without spin, by our plane-wave PAW DFT code. That relaxed the cell's atoms again at its volume, to 0.003 eV/Å, and found its force constants by perturbation theory, at 500 eV and Γ. They were interpolated to 4×4×4 wavevectors, with the long-ranged forces of the Born charges. A mode's diffusivity sums its couplings to the others by the heat flux, and we gave that sum's delta function a Gaussian's standard deviation of 1.7 meV, which is four spacings of the lower half of the modes. The modes have Bose–Einstein statistics, and the structure is frozen at every temperature. Anharmonicity, the long free paths of sound waves, any electrons' heat and a film's interfaces are left out.", "known_error": "It usually reads low, and it failed its check on films. For about 55 bulk oxide glasses at room temperature, it gave a median 0.8 of the measured value, and 0.65 to 1.1 for eight in ten. About a quarter of those were measured as diffusivities, which we multiplied by our own heat capacities. For 19 oxide and nitride films the median was 0.8 too, but that range was 0.5 to 1.6, and it predicted the changes between one laboratory's films no better than assuming none. In–Zn and In–Ga–Zn oxides read 0.45 to 0.75, and no oxide of Hf or Zr could be checked. Other temperatures are nearly unchecked, and the cold values can be much lower still, as Si₃N₄'s was at 100 K.", "at_300_k_w_per_m_k": 0.871, "along_x_y_and_z_at_300_k_w_per_m_k": [0.723, 1.06, 0.829], "by_temperature_w_per_m_k": {"100 K": 0.432, "150 K": 0.599, "200 K": 0.718, "250 K": 0.805, "300 K": 0.871, "400 K": 0.963, "500 K": 1.02, "600 K": 1.06}}, "dielectric_response": {"method": "Perturbation theory in r²SCAN+rVV10 by our DFT code, on a shifted 2×2×2 mesh, with the ions' part from the harmonic modes at Γ. One soft mode can dominate that part in a cell.", "known_error": "These weren't themselves checked against measurements. In 356 oxide cells both constants were a median 2% above those of a method in VASP, whose static constant erred by about 25% against measured oxides. That one was 1.6 to 1.8 times too high for five of nine films with much La or Zr, and only 0.4 to 0.6 of the four highest measured constants, those of Nb₂O₅, SrTa₂O₆, LaLuO₃ and a bismuth borate.", "electronic_dielectric_constant": 2.23, "static_dielectric_constant": 3.9, "mean_born_charges_e": {"B": 2.17, "N": -1.86, "O": -1.6, "Si": 3.12}}, "run_times": ["r²SCAN+rVV10 relaxation, perturbation theory with a field and Allen–Feldman sums in our DFT code (97 atoms): 356 s on 16 vCPUs (AMD EPYC)."]}